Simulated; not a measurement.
{"formula": "As2S5", "space_group": "Fdd2", "property": "effective masses", "method": {"name": "r²SCAN+rVV10 without spin–orbit coupling or phonons, as the bare bands' conductivity masses, averaged over each edge's carriers at 300 K", "program": "The DFT code and BoltzTraP2 26.3.1", "known_error": "In our tests against HSE06 with spin–orbit coupling, r²SCAN's mean masses were 8% off for the electrons of 12 semiconductors and 13% off for the holes of nine, which were mostly too light."}, "notes": ["A carrier's mass is the harmonic mean over directions.", "The distance to the next band is the least at one k-point, among the states within 0.1 eV of the edge.", "Coordinates of k are in the reciprocal axes of the conventional cell.", "The remaining notes are on the crystal's structure and ground state.", "The gap in r²SCAN+rVV10 is typically 20 to 30% too narrow, by our tests."], "values": {"electron_mass_mₑ": 0.96, "electron_masses_by_direction_mₑ": {"along b": 0.47, "along c": 1.7, "along a": 2.5}, "electron_density_of_states_mass_mₑ": 1.9, "effective_density_of_conduction_states_at_300_K_per_cm3": 6.4e+19, "conduction_bottom_at": "near k = (1, 1, 0.22)", "distance_to_the_next_conduction_band_eV": 0.08, "hole_mass_mₑ": 1.4, "hole_masses_by_direction_mₑ": {"along a": 0.92, "along c": 1.1, "along b": 6.4}, "hole_density_of_states_mass_mₑ": 3.3, "effective_density_of_valence_states_at_300_K_per_cm3": 1.5e+20, "valence_top_at": "zone-boundary point k = (0.5, 0.5, 0.5)", "distance_to_the_next_valence_band_eV": 0.0}, "structure": {"cell": {"a": 10.821, "b": 22.809, "c": 6.246}, "sites": [["As", "16b", 0.0808, 0.0623, 0], ["S", "8a", 0, 0, 0.2463], ["S", "16b", 0.0248, 0.1499, 0.1474], ["S", "16b", 0.0818, 0.4423, 0.2498]], "relaxed_in": "r²SCAN+rVV10", "starting_structure": "a calculated one from the Open Quantum Materials Database"}, "ground_state": {"method": "r²SCAN+rVV10", "program": "dft", "energy_above_hull_meV_per_atom": 65, "magnetic_order": "none"}, "run_times": {"this_property": ["r²SCAN+rVV10 single point with band energies, 5 runs (14 atoms, 30 k-points): from 14 s (bands at 42 k-points) to 45 s (bands at 255 k-points) on 16 vCPUs (AMD EPYC), summing to 2.8 min.", "r²SCAN+rVV10 single point with band energies (14 atoms, 30 k-points, bands at 10 k-points): 54 s on 4 vCPUs (AMD EPYC).", "BoltzTraP2, band interpolation and Boltzmann transport (14 atoms, 5 bands, 502 irreducible k-points): 12 s on 4 vCPUs (AMD EPYC).", "Together these used 49 vCPU-minutes."]}}